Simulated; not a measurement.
{"formula": "CsCa(NO2)3", "space_group": "R3", "property": "lattice thermal conductivity", "of": {"temperature_K": 300}, "method": {"name": "the phonons' Boltzmann equation with three-phonon, four-phonon and isotope scattering, and wave-like tunnelling between branches, on forces from r²SCAN", "program": "The DFT code, phono3py 4.13 and FourPhonon 1.3, with our own scripts for the force constants", "known_error": "In our tests near 300 K, some in PBEsol, crystals that were too anharmonic for this method or had imaginary modes came out at 0.3 to 4 times the measured value."}, "notes": ["The crystal is taken as perfectly ordered, and any mixing of its elements on one kind of site, as in a solid solution, would usually lower the conductivity, and greatly if their masses differ widely.", "An element's sites are numbered in the order in which the structure lists them.", "Wavevectors q are in the reciprocal axes of the conventional cell.", "The remaining notes are on the crystal's structure and ground state.", "The gap in r²SCAN is typically 20 to 30% too narrow, by our tests."], "caution": "Some of these results are doubtful; see the notes after them.", "values": {"conductivity_W_per_m_K": null}, "structure": {"cell": {"a": 7.803, "c": 9.616}, "sites": [["Cs", "3a", 0, 0, 0], ["Ca", "3a", 0, 0, 0.4661], ["N", "9b", 0.1744, 0.7939, 0.3122], ["O", "9b", 0.0088, 0.7756, 0.2835], ["O", "9b", 0.104, 0.3608, 0.4178]], "relaxed_in": "r²SCAN", "starting_structure": "a calculated one from the Materials Project"}, "ground_state": {"method": "r²SCAN", "program": "dft", "energy_above_hull_meV_per_atom": 108, "magnetic_order": "none"}, "notes_on_the_results": {"notes": ["The conductivity isn't settled, since the calculation gives its phonons a mean width of 38.2% of their frequencies, counting none as over 100%, which is too wide for the method, whose limit is 8%. That width may be the method's error, since the crystal has stiff bonds, with phonons up to 1381 cm⁻¹, and where such bonds swing, as in a molecular ion, this method can overstate four-phonon scattering. Without four-phonon scattering, whose calculated rates are unsure once they are so high, the mean width would be 4.3%. The fitted force constants give no imaginary phonon.", "The solution itself came to 1.01 W/(m K), as a mean over directions. That and the figures below may be far off, and count as no values. In our tests, crystals that were too anharmonic mostly came out at 0.4 to 0.9 times their measured conductivities, but CuI at 4 times. The force constants were fitted to the forces in 128 randomly displaced supercells, with Born charges found by perturbation theory with r²SCAN.", "By direction, the solution came to 0.97 W/(m K) in the plane of a and b, and 1.09 along c.", "The heat capacity is 1.94 MJ/(m³ K). In displacements as large as classical thermal motion's, the cubic forces are 17% of the harmonic ones. The strongest bonds set that figure, which says little of a loosely held atom. Over all the modes, most of which carry little heat, the phonons' widths are on average 38.2% of their frequencies, and would be 4.3% without four-phonon scattering. Four-phonon collisions make 30% of the scattering of those that carry the heat.", "Half of the heat is carried by phonons below 30 cm⁻¹, and nine tenths below 80, in a spectrum that reaches 1381 and whose widest gap runs from 364 to 838. Half is carried by free paths of over 9.8 nm, in modes that hold 0.41% of the heat capacity. Half is carried by phonons that are faster than 2.1 km/s, and half by those that live longer than 4.2 ps. These medians follow whichever modes still carry the heat, so more scattering can raise them.", "By frequency, in steps of 20 cm⁻¹ from zero, the shares of the heat are 23, 44, 19, 4, 2, 0, 1, 1 and 1%, with 5% above 180. By branch, counted from the lowest at each wavevector, the first 6 carry 27, 29, 31, 3, 1 and 0%, and the other 27 together 9%.", "These are the 8 modes with the largest shares of the heat on this mesh of 735 wavevectors, each with its number of equivalent wavevectors, its frequency, speed and lifetime, and their joint share: branch 3 at q = (1/7, 0, 0), ×6, 26 cm⁻¹, 3.6 km/s, 9.2 ps, 9.8%; branch 2 at q = (1/7, 0, 0), ×6, 17 cm⁻¹, 2.5 km/s, 12 ps, 6.3%; branch 3 at q = (0, 0, 1/5), ×2, 26 cm⁻¹, 3.6 km/s, 12 ps, 4.7%; branch 1 at q = (1/7, 0, 0), ×6, 15 cm⁻¹, 2.2 km/s, 11 ps, 4.2%; branch 2 at q = (1/7, 0, 1/5), ×6, 19 cm⁻¹, 2.0 km/s, 13 ps, 4.1%; branch 3 at q = (0, 1/7, 1/5), ×6, 37 cm⁻¹, 3.4 km/s, 5.0 ps, 4.1%; branch 1 at q = (0, 1/7, 1/5), ×6, 17 cm⁻¹, 1.9 km/s, 10 ps, 2.9%; branch 3 at q = (1/7, 0, 1/5), ×6, 39 cm⁻¹, 3.2 km/s, 3.8 ps, 2.9%. The modes nearest Γ also stand for the longer waves that the mesh misses, so their shares, and those of the lowest frequencies, depend on the mesh. The four-phonon rates are sampled at random, so the lifetime and share of a mode that is scattered mostly that way can be far off.", "It would be 43% higher without four-phonon scattering, the same with one isotope of each element, and the same by relaxation times. Tunnelling between modes gives 57% of it, or 0.58 W/(m K), which is left out of the shares of the heat above. Our own correction for the longest sound waves, which phono3py's mesh samples poorly, gives 8% of the conductivity. In grains of 100 nm, whose walls scatter every phonon, it is 0.95 W/(m K), or 94% as much. That includes 0.58 W/(m K) of tunnelling, which was calculated again with the walls' scattering added to the modes' widths. Of the heat in those grains, tunnelling aside, half is carried below 34 cm⁻¹ and nine tenths below 99, and the lowest three branches carry 85%. With tunnelling, the conductivity within such a grain is 0.91 W/(m K) along a, 0.91 along b and 1.02 along c. Tunnelling isn't calculated again for the mean values without four-phonon scattering and with one isotope of each element, but is held at 0.58 W/(m K).", "By the fitted force constants, the lowest optical mode at Γ is 72 cm⁻¹, moving the atoms mostly perpendicular to c, with 49% of its kinetic energy on Cs, 30% on O (21% on O2) and 12% on Ca; and the lowest mode of the waves that double the cell, at q = (1/2, 0, 1/2), is 42 cm⁻¹, with 66% of its kinetic energy on Cs and 21% on O (13% on O1). A mode can be low because its atoms are heavy, so these shares needn't show which atom is held most loosely.", "At 300 K its phonons are strongly damped. Heat then also shifts their frequencies, which is left out, and can change the value by a third or more. The widths and the four-phonon share may be too high, and the conductivity too low, since the crystal has stiff bonds, with phonons up to 1381 cm⁻¹, and where such bonds swing, as in a molecular ion, this method can overstate four-phonon scattering.", "A separate calculation of its harmonic spectrum, by frozen waves, found no imaginary mode at its own wavevectors."]}, "run_times": {"this_property": ["Drawing of randomly displaced supercells: 2 s on 4 vCPUs (AMD EPYC).", "r²SCAN single point, 106 runs: from 7 s (33 atoms, 6 k-points) to 22 s (44 atoms, 2×2×2 k-mesh) on 4 vCPUs (AMD EPYC), summing to 23 min.", "r²SCAN single point, 26 runs: from 6 s (33 atoms, 18 k-points) to 11 s (55 atoms, 9 k-points) on 16 vCPUs (AMD EPYC), summing to 3.4 min.", "r²SCAN DFPT permittivity and Born charges with their ground state (11 atoms, 54 k-points, further k-points of its own for the field's response): 7 s on 16 vCPUs (AMD EPYC).", "phono3py and FourPhonon, phonon Boltzmann transport with three-phonon scattering and randomly sampled four-phonon processes, after a fit of force constants to given forces (11 atoms, 735 three-phonon q-points): 4.3 min on 16 vCPUs (AMD EPYC).", "Together these used 3.6 vCPU-hours."]}}